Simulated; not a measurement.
{"formula": "YPd8P2", "space_group": "C2/m", "property": "relaxed structure and formation energy", "method": {"name": "r²SCAN", "program": "dft", "known_error": "On alloys and other crystals with few anions or none in our tests, it missed measured formation enthalpies by 0.05 eV per atom and volumes by 1.5% on average. Its competing phases and elements may have used any of our builds. Put on one zero, their energies agreed within 0.13 meV per atom in nine of ten, but about one magnetic run in fifty ended in another state."}, "notes": ["A learned potential took the relaxation's first steps, and DFT finished it. No distortion of lower symmetry was looked for, except any that an order of spins or orbitals brings, so the crystal may be unstable against one.", "The hull is built from a list of measured and predicted phases of these elements, in the same method. Most of those were relaxed by a learned potential and then loosely by DFT, which in a few left the potential's cell as it was.", "In our tests the cohesive energies of 22 transition metals missed by 0.4 eV per atom on average, and a compound carries its elements' errors in proportion.", "The states at the Fermi level are averaged over about 0.1 eV.", "A label such as Pd1 counts that element's sites, in the structure's order.", "The formation energy is relative to hcp Y (ferromagnetic in r²SCAN, unlike the real metal; the moments lower that metal by about 40 meV per Y atom), fcc Pd (ferromagnetic in r²SCAN, unlike the real metal; the moments lower that metal by about 10 meV per Pd atom) and black P (measured enthalpies usually start from red P or else from white P, which lies higher).", "Our list of phases has no other structure of this formula, so none was compared."], "structure": {"cell": {"a": 11.799, "b": 4.042, "c": 9.2, "beta": 127.25}, "sites": [["Y", "2a", 0, 0, 0], ["Pd", "4i", 0.0263, 0, 0.3694], ["Pd", "4i", 0.2678, 0, 0.9069], ["Pd", "4i", 0.3199, 0, 0.6496], ["Pd", "4i", 0.3405, 0, 0.3558], ["P", "4i", 0.4413, 0, 0.2079]], "relaxed_in": "r²SCAN", "before_relaxation": {"source": "a calculated one from the Open Quantum Materials Database", "space_group": "C2/m", "cell": {"a": 11.918, "b": 4.074, "c": 9.288, "beta": 127.34}, "sites": [["Y", "2a", 0, 0, 0], ["Pd", "4i", 0.0262, 0, 0.3692], ["Pd", "4i", 0.267, 0, 0.9064], ["Pd", "4i", 0.321, 0, 0.6512], ["Pd", "4i", 0.3395, 0, 0.3556], ["P", "4i", 0.4398, 0, 0.2076]]}}, "values": {"formation_energy_eV_per_atom": -0.669, "energy_above_hull_meV_per_atom": 36, "cohesive_energy_eV_per_atom": 4.64, "band_gap_eV": 0.0, "states_at_fermi_level_per_eV_per_atom": 0.4, "unenhanced_sommerfeld_coefficient_mJ_per_K2_per_mol_of_atoms": 0.94, "density_g_per_cm3": 9.53, "volume_Å3_per_atom": 15.88, "magnetic_order": "none", "dimensions_of_bonding": 3, "is_polar": false, "nearest_neighbours_Å": {"Pd–P": 2.24, "Y–Pd": 3.08}, "neighbours": {"Y": "12 Pd at 3.08 to 3.31 Å and 4 P at 3.13 Å", "Pd1": "2 P at 2.34 Å (119° apart), 9 Pd at 2.79 to 2.93 Å and 1 Y at 3.22 Å", "Pd2": "3 P (1 at 2.24 and 2 at 2.85 Å), 6 Pd (1 at 2.78, 3 at 2.80 and 2 at 2.84 Å) and 2 Y at 3.08 Å", "Pd3": "1 P at 2.28 Å, 9 Pd at 2.75 to 2.98 Å and 2 Y at 3.27 Å", "Pd4": "1 P at 2.29 Å, 10 Pd at 2.75 to 3.02 Å and 1 Y at 3.31 Å", "P": "7 Pd (5 at 2.24 to 2.34 and 2 at 2.85 Å) and 2 Y at 3.13 Å"}, "lowest_mixture_of_other_formulas": [{"formula": "Y2Pd21P6", "space_group": "Fm-3m", "share_of_atoms": 0.879, "formation_energy_eV_per_atom": -0.681, "structure_is_from": "Alexandria"}, {"formula": "YPd3", "space_group": "Pm-3m", "share_of_atoms": 0.121, "formation_energy_eV_per_atom": -0.883, "structure_is_from": "the Materials Project"}], "energy_above_that_mixture_meV_per_atom": 36}, "notes_on_the_results": {"notes": ["Through its 4 P, Y shares edges with 2 Y and 4 Pd, and corners with 20 Pd. Through its 2 P, Pd1 shares edges with 1 Y and 1 Pd, and corners with 2 Y and 10 Pd (Pd–P–Pd 74 to 142°). Through its 3 P, Pd2 shares edges with 1 Y and 3 Pd, and corners with 4 Y and 12 Pd (Pd–P–Pd 65 to 142°). Through their 1 P, Pd3 and Pd4 each share corners with 2 Y and 6 Pd (Pd–P–Pd 65 to 135°).", "No lower state came from starting with parallel spins."]}, "run_times": {"relaxation_and_ground_state": ["The learned potential PET-MAD, first guess at the structure, which DFT may not use (11 atoms): 13 s on 4 vCPUs (AMD EPYC).", "r²SCAN single point, 2 runs (11 atoms): 14 s (180 k-points, light settings) and 17 s (60 k-points, spin-polarised) on 4 vCPUs (AMD EPYC).", "r²SCAN single point, 3 runs (11 atoms): from 8 s (180 k-points, spin-polarised, light settings) to 11 s (540 k-points) on 16 vCPUs (AMD EPYC), summing to 30 s.", "r²SCAN relaxation, 2 runs (11 atoms): 15 s (240 k-points, 6 steps) and 18 s (540 k-points, 4 steps) on 16 vCPUs (AMD EPYC).", "r²SCAN single point with band energies (11 atoms, 288 k-points, bands at 386 k-points): 24 s on 16 vCPUs (AMD EPYC).", "Together these used 26 vCPU-minutes."]}}